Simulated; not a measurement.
{"formula": "MoCuP2", "space_group": "P6_3/mmc", "property": "plasma frequency and Fermi velocity", "method": {"name": "r²SCAN", "program": "The DFT code and BoltzTraP2 26.3.1", "known_error": "In our tests on 28 metals, its plasma frequencies missed the measured ones by 13% in the median and were mostly too high, most of all in the magnets Fe and FeSn, at 1.7 and 2.6 times the measured."}, "notes": ["BoltzTraP2 interpolated the bands from 160 irreducible k-points. The sums over the Fermi surface are at 300 K, without spin–orbit coupling. The plasma frequency is Drude's, unscreened. All electrons are taken to have one mean free path λ, which isn't calculated. Correlations that make electrons heavier are left out."], "structure": {"cell": {"a": 3.43, "c": 11.326}, "sites": [["Mo", "2b", 0, 0, 0.25], ["Cu", "2a", 0, 0, 0], ["P", "4f", "1/3", "2/3", 0.1222]], "relaxed_in": "r²SCAN", "starting_structure": "a calculated one from the Alexandria database"}, "values": {"plasma_frequency_eV": 4.11, "rms_fermi_velocity_1e5_m_per_s": 5.36, "resistivity_times_mean_free_path_1e-16_ohm_m2": 16.2, "lowest_plasma_frequency_eV": 3.58, "highest_plasma_frequency_eV": 4.35, "resistivity_times_mean_free_path_along_best_axis_1e-16_ohm_m2": 14.3, "resistivity_times_mean_free_path_along_worst_axis_1e-16_ohm_m2": 22.1}, "ground_state": {"method": "r²SCAN", "program": "dft", "energy_above_hull_meV_per_atom": 91, "magnetic_order": "none"}, "notes_on_the_results": {"notes": ["The plasma frequency is 4.35 eV in the ab plane and 3.58 along c, with a root mean square of 4.11. On their own k-mesh, these sums have 0.32 states per eV and atom at the Fermi level.", "The resistivity times λ is 14.3 × 10⁻¹⁶ Ω m² in the ab plane and 22.1 along c, with a harmonic mean of 16.2."]}, "run_times": {"this_property": ["r²SCAN single point with band energies, 2 runs (8 atoms, 576 k-points): 18 s (bands at 160 k-points) and 20 s (bands at 72 k-points) on 4 vCPUs (Intel Xeon).", "r²SCAN single point with band energies (8 atoms, 576 k-points, bands at 320 k-points): 10 s on 16 vCPUs (Intel Xeon).", "BoltzTraP2, band interpolation and Boltzmann transport, 2 runs (8 atoms, 5 bands): 6 s (72 irreducible k-points) and 6 s (160 irreducible k-points) on 4 vCPUs (AMD EPYC).", "Together these used 6.0 vCPU-minutes."]}}